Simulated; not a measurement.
{"formula": "PbTiO3", "space_group": "Pm-3m", "property": "quasiparticle band gap", "method": {"name": "G₀W₀ from r²SCAN with the DFT code's correction for the incomplete basis, without phonons or spin–orbit coupling, but for the values that name the coupling", "program": "The DFT code, with the basis correction from", "known_error": "In our tests on 28 compounds of Ti, V or Cr, G₀W₀ from r²SCAN with the basis correction and the self-energy's diagonal alone missed 9 measured band gaps by 0.3 eV on average (by 6% in the median) and by 0.9 at worst, and was too wide in 7 and too narrow in 2. It lay from 0.27 eV below to 2.61 eV above the 19 measured optical gaps, which excitons can lower, and differed from them by 32% in the median. Spin–orbit coupling was included in 24 of those tests."}, "notes": ["For the gap with spin–orbit coupling, each band edge is moved as the coupling moves it in r²SCAN.", "Excitons absorb light below this gap: by some tens of meV in a covalent semiconductor, by up to several tenths of an eV in an oxide, and by 1 to 4 eV where molecular ions or separate groups, such as NO₂⁻ or VO₄³⁻, hold them.", "The remaining notes are on the crystal's structure and ground state.", "A real form can lie above another if it is made at high pressure or temperature. DFT can also misrank two forms, as r²SCAN puts rutile above anatase, and hcp Co above bcc."], "caution": "The crystal's structure or ground state is in some doubt; see the notes after the results.", "structure": {"cell": {"a": 3.935}, "sites": [["Pb", "1a", 0, 0, 0], ["Ti", "1b", 0.5, 0.5, 0.5], ["O", "3c", 0, 0.5, 0.5]], "relaxed_in": "r²SCAN", "starting_structure": "a measured one from the Crystallography Open Database"}, "values": {"band_gap_eV": 2.86, "gap_type": "indirect, but nearly direct", "valence_top_at": "X", "conduction_bottom_at": "Γ", "least_direct_gap_eV": 2.87, "least_direct_gap_at": "X", "numerical_error_eV": 0.25, "quasiparticle_weight_at_valence_top": 0.76, "quasiparticle_weight_at_conduction_bottom": 0.74, "gap_between_the_same_states_in_r²SCAN_eV": 1.92, "gap_between_the_same_states_with_bare_exchange_eV": 12.6, "band_gap_with_spin_orbit_eV": 2.82, "least_direct_gap_with_spin_orbit_eV": 2.85}, "ground_state": {"method": "r²SCAN", "program": "dft", "energy_above_hull_meV_per_atom": 30, "band_gap_eV": 1.92, "band_gap_with_spin_orbit_eV": 1.88, "magnetic_order": "none"}, "notes_on_the_results": {"notes": ["Other k-points, in another valley or along a flat band, lie so near an edge in energy that whether the gap is direct is too close to tell. Taken at face value, the conduction band is 0.01 eV higher at X than at Γ.", "In r²SCAN the conduction-band bottom is at X, where G₀W₀'s band is too near its own bottom to tell which is lower.", "On 128 k-points, with the screening and the empty bands cut off at 100 eV, G₀W₀'s gap is an unconverged 2.88 eV between the final edge states. Extrapolating the mesh, from 32 and 128 points, changes that by +0.03 eV. The DFT code's own correction for the incomplete basis, taken from two further runs on that finer mesh, one without it and one with it and with the program's own choice of bands and screening cutoff, changes it by −0.05 eV. The numerical error is about ±0.25 eV, mostly from the basis. The basis's share of that error isn't measured for this crystal, but is taken as 40% of the correction, and at least 0.25 eV.", "The compact d levels of Ti converge very slowly with the basis in GW, so where they form a band edge, the gap rests on the DFT code's correction for that basis, and may be off by a few tenths of an eV. Its accuracy isn't established for Ti, where the error may be larger.", "As is usual, this G₀W₀ takes only the self-energy's diagonal, and linearises the quasiparticle equation. The weights Z are from the runs without the basis correction.", "The DFT code gives the quasiparticle levels and their correction for the basis, and our own scripts extrapolate them in k-points and interpolate them onto a denser mesh of k-points.", "The remaining notes are on the crystal's structure and ground state.", "The crystal lies 30 meV per atom above another structure of this formula, a measured one (COD 2107521) in space group P4mm."]}, "run_times": {"this_property": ["G₀W₀@r²SCAN quasiparticle energies with their ground state, 2 runs (5 atoms, 160 bands, 100 eV screening cutoff): 3 s (32 k-points) and 5 s (128 k-points) on 4 vCPUs (AMD EPYC).", "r²SCAN single point with band energies (5 atoms, 128 k-points, bands at 8 k-points): 2 s on 4 vCPUs (Intel Xeon 6975P-C).", "G₀W₀@r²SCAN quasiparticle energies without the basis correction, with their ground state (5 atoms, 128 k-points, 160 bands, 100 eV screening cutoff): 16 s on 4 vCPUs (Intel Xeon).", "G₀W₀@r²SCAN quasiparticle energies with the basis correction, with their ground state (5 atoms, 128 k-points, 118 bands, 100 eV screening cutoff): 16 s on 4 vCPUs (Intel Xeon).", "r²SCAN+SOC single point with band energies (5 atoms, 128 k-points, with a search for the band edges over many further k-points): 7 s on 4 vCPUs (Intel Xeon 6975P-C).", "Together these used 3.3 vCPU-minutes."]}}